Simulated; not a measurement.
{"formula": "Mg5In4", "space_group": "P6_3/mcm", "property": "optical response and colour of a metal", "method": {"name": "r²SCAN", "program": "dft", "known_error": "In our tests on 21 metals, its reflectance near 633 nm missed the measured one by 4 percentage points in the median, but by 19 to 28 in copper, TiN and AuAl₂, and in an earlier test by 38 in VN."}, "notes": ["The spectrum is that of independent particles, without local fields or spin–orbit coupling. The free electrons' damping isn't calculated, but taken as 0.1 eV. The transitions between bands are smeared by 0.1 eV, and their lifetimes, which would smooth peaks and dips, are left out.", "A reflectance is a flat surface's at normal incidence, and the colour is that of its mirror reflection in daylight. They and ε are means over polarisations. The film is free-standing and has that mean ε, and the sunlight is AM1.5G. The sphere is far smaller than the wavelength, and a value for a range is a mean over photon energy.", "The lowest plasmon is taken as the first energy at which ε₁ rises through zero with an ε₂ under 2, or under 5 if that zero is sharp. The strongest peak of energy loss can lie far higher. Over 8 eV ε₁ often grazes zero, so the plasmon can be many eV wide, and another zero could have counted. Its energy hasn't been tested against measurement."], "caution": "The crystal's structure or ground state is in some doubt; see the notes after the results.", "values": {"unscreened_plasma_energy_of_free_electrons_eV": 6.72, "least_unscreened_plasma_energy_over_polarisations_eV": 6.47, "polarisation_of_plasmon_and_onset": "none, as they are those of the mean ε", "lowest_plasmon_eV": 11.31, "interband_onset_eV": null, "reflectance_percent": {"450 nm": 86, "550 nm": 87, "633 nm": 87, "650 nm": 88}, "permittivity_at_633_nm": {"ε1": -34, "ε2": 15}, "interband_ε2": {"0.5 eV": 186, "0.75 eV": 92, "1 eV": 67, "1.25 eV": 44, "1.5 eV": 29, "2 eV": 14, "3 eV": 5.0, "5 eV": 0.99}, "plasmonic_quality_−ε1/ε2_at_633_nm": 2.2, "colour_CIELAB": {"L*": 95, "a*": 0, "b*": 0, "C*": 0}, "sunlight_absorbed_by_an_opaque_piece_percent": 12, "daylight_through_a_10_nm_film_percent": 17, "width_of_hyperbolic_range_eV": 0.0, "absorption_of_a_small_sphere_in_water_um2_per_um3": {"400 to 700 nm": 5.4, "700 to 1350 nm": 1.2}, "mean_interband_ε2_from_800_to_2500_nm": 73}, "structure": {"cell": {"a": 8.838, "c": 6.159}, "sites": [["Mg", "4d", "1/3", "2/3", 0], ["Mg", "6g", 0.3038, 0, 0.25], ["In", "2b", 0, 0, 0], ["In", "6g", 0.6333, 0, 0.25]], "relaxed_in": "r²SCAN", "starting_structure": "a calculated one from the Alexandria database"}, "ground_state": {"method": "r²SCAN", "program": "dft", "energy_above_hull_meV_per_atom": 53, "magnetic_order": "none"}, "notes_on_the_results": {"notes": ["The free electrons' plasma energy is 6.72 eV (6.5 across c and 7.2 along c). With the transitions between bands, the lowest plasmon lies at 11.31 eV, where the mean ε₁ rises through zero and ε₂, with the free electrons' part, is 0.10.", "The mean ε₂ of the transitions between bands is already over 1 at 0.3 eV, the lowest energy that is looked at, so no onset is given. A clear window, in which it stays under 1 just above the plasmon, is looked for only where the plasmon lies under 5 eV.", "At 633 nm, depending on the polarisation, it reflects 89% across c and 85% along c, a contrast of 3 points by the unrounded values.", "The absorption of a small sphere of it in water has no strong, clear peak between 0.5 and 5 eV, but rises to 129 μm² per μm³ by 5 eV. The sphere's plasmon needs ε₁ near −3.5 and a small ε₂.", "The remaining notes are on the crystal's structure and ground state.", "Another structure of this formula, one from Alexandria in space group I4/mmm, lies 15 meV per atom below the crystal."]}, "run_times": {"this_property": ["r²SCAN single point with independent-particle optics (18 atoms, 175 k-points, 223 bands, k·p interpolation between the k-points): 4.4 min on 4 vCPUs (Intel Xeon)."]}}